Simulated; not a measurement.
{"formula": "K3CuNi2F9", "space_group": "C2/m", "property": "Bader charges", "method": {"name": "r²SCAN+U (U = 3 eV on Cu and 2.4 eV on Ni), with Bader's analysis of the density", "program": "our DFT code", "known_error": "In our tests on over 100 crystals, our DFT code's and VASP's mean charges of an element differed by 0.01 e in the median, and by about 0.3 e at most, in perchlorates, where our DFT code's match a calculation with all the electrons."}, "notes": ["A Bader charge is not an oxidation state: in a salt it's usually smaller, and in an alloy it also counts how the atoms share the space.", "Our own script averages the atoms' charges, and gives any maximum of the density on a bond between two like atoms of a non-metal or metalloid to those atoms.", "The remaining notes are on the crystal's structure and ground state.", "In our tests on five chlorides and bromides, the gap in r²SCAN with a U was up to 1.5 eV too narrow. We have tested no fluoride, whose gap may be several eV too narrow.", "r²SCAN+U can choose the wrong magnetic order, or give one to a crystal that really has none.", "Where Cu is beyond divalent, the gap and the moments can be false: r²SCAN with a U gave both to LaCuO₃, whose films are paramagnetic metals (Wang et al., arXiv:2504.07369, 2025).", "With a U, an order of the d orbitals can distort a crystal far more than it really does."], "values": {"mean_charges_e": {"K": 0.9, "Cu": 1.45, "Ni": 1.49, "F": -0.79}, "mean_basin_volumes_Å3": {"K": 17.3, "Cu": 8.5, "Ni": 8.5, "F": 13.0}}, "structure": {"cell": {"a": 9.764, "b": 5.729, "c": 6.961, "beta": 91.49}, "sites": [["K", "2a", 0, 0, 0], ["K", "4i", 0.3361, 0, 0.3325], ["Cu", "2c", 0, 0, 0.5], ["Ni", "4i", 0.3306, 0, 0.8334], ["F", "2b", 0, 0.5, 0], ["F", "4e", 0.25, 0.25, 0], ["F", "4i", 0.1564, 0, 0.668], ["F", "8j", 0.0904, 0.2549, 0.3328]], "relaxed_in": "r²SCAN+U (U = 3 eV on Cu and 2.4 eV on Ni)", "starting_structure": "a calculated one from the Alexandria database"}, "ground_state": {"method": "r²SCAN+U", "program": "our DFT code", "energy_above_hull_meV_per_atom": 7, "magnetic_order": "antiferromagnetic"}, "notes_on_the_results": {"notes": ["The remaining notes are on the crystal's structure and ground state.", "The crystal's relaxation began in space group P-3m1 with 15 atoms in the primitive cell, and didn't keep that symmetry."]}, "run_times": {"this_property": ["Our DFT code, r²SCAN+U single point with Bader charges (30 atoms, 96 k-points, spin-polarised): 69 s on 16 vCPUs (Intel Xeon)."]}}